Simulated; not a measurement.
{"formula": "Y2Au3Si", "space_group": "Fmmm", "property": "electric field gradients and quadrupole couplings", "method": {"name": "r²SCAN", "program": "dft", "known_error": "These runs use's own PAW data, which differ from the ground state's."}, "notes": ["The gradients are for atoms at rest. Vzz is the tensor's principal value of largest size. A coupling is the size of eQVzz/h, for the isotope's tabulated quadrupole moment Q (Stone, IAEA, INDC(NDS)-0833, 2021). A site's number counts its element's sites in the structure's order.", "Spin–orbit coupling is left out, which can move the gradients at and beside Au. In our tests it moved some heavy elements' by next to nothing, and Bi's in Bi₂Se₃ by over half."], "caution": "Some of these results are doubtful; see the notes after them.", "values": {"sites": {"Y1": {"Vzz_1e21_V_per_m2": -1.52, "asymmetry": 0.47}, "Y2": {"Vzz_1e21_V_per_m2": -1.07, "asymmetry": 0.47}, "Au1": {"Vzz_1e21_V_per_m2": 40.4, "asymmetry": 0.05, "Vzz_axis": "along a", "isotope": "197Au", "quadrupole_coupling_size_MHz": 535, "highest_NQR_line_MHz": 268}, "Au2": {"Vzz_1e21_V_per_m2": 46.2, "asymmetry": 0.04, "Vzz_axis": "along a", "isotope": "197Au", "quadrupole_coupling_size_MHz": 611, "highest_NQR_line_MHz": 305}, "Si": {"Vzz_1e21_V_per_m2": 1.29, "asymmetry": 0.16}}}, "structure": {"cell": {"a": 7.214, "b": 8.973, "c": 15.611}, "sites": [["Y", "8f", 0.25, 0.25, 0.25], ["Y", "8g", 0.2395, 0, 0], ["Au", "8i", 0, 0, 0.176], ["Au", "16m", 0, 0.2366, 0.4128], ["Si", "8i", 0, 0, 0.3351]], "relaxed_in": "r²SCAN", "starting_structure": "a guess, made by putting other elements into a known structure and scaling its cell"}, "ground_state": {"method": "r²SCAN", "program": "dft", "energy_above_hull_meV_per_atom": 54, "magnetic_order": "none"}, "notes_on_the_results": {"notes": ["By Löwdin's projections in the DFT code, Au1's d orbitals hold 9.59 electrons, and dxy + dx²−y² − (dxz + dyz)/2 − dz² is −0.06, with z along the axis of Vzz; Au2's d orbitals hold 9.60 electrons, and dxy + dx²−y² − (dxz + dyz)/2 − dz² is −0.06, with z along the axis of Vzz. These counts move charge from anions to cations, so they compare only between sites with like neighbours, and to about 0.03 electron. A positive imbalance makes Vzz more positive, but uneven p orbitals, which aren't counted, often outweigh it.", "The gradient at Au1 and Au2 is less sure than the known error says. Those of linear gold(I) were 11 to 38% too small, and those of square-planar gold(III) up to 1.9 mm/s off, most of all where the measured one is near zero.", "At Y1, Y2 and Si, a coarser mesh of k-points may change the gradient by up to a quarter, or by 0.04 × 10²¹ V/m² where it is small."]}, "run_times": {"this_property": ["r²SCAN single point with electric field gradients (12 atoms, 720 k-points): 2.4 min on 4 vCPUs (Intel Xeon).", "r²SCAN single point with electric field gradients on a coarser k-mesh as a check (12 atoms, 384 k-points): 41 s on 4 vCPUs (Intel Xeon).", "r²SCAN single point (12 atoms, 384 k-points): 11 s on 16 vCPUs (AMD EPYC).", "Together these used 15 vCPU-minutes."]}}